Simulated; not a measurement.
{"series": "180° walls in monolayers of CuInP₂S₆'s type, with Cu, X and S", "what_changes": "the element X", "about": "These values are gathered from the members' own records, and the series may have further members that aren't given here. A pair of members is compared in the methods that have both. The methods disagree on it if two put it in opposite orders, each by more than any stated margin, and it's otherwise too close to tell if one is within that margin. Signs are counted likewise. A percentage is null where the mean size is within the margin. Agreement between methods doesn't show that they're right.", "quantities": [{"quantity": "the lower wall's energy in the wider stripes, in meV/Å", "methods_and_checks": ["Plane-wave PAW DFT in VASP, for free-standing layers with static nuclei, each in its method's own structure. Each layer's type of structure is assumed, and it may never have been made in that form. These walls weren't checked against measurements."], "members": [{"member": "CuAlP₂S₆", "r²SCAN+rVV10": -16.69, "PBEsol": -17.1, "LDA": -17.74}, {"member": "CuBiP₂S₆", "r²SCAN+rVV10": -2.48, "PBEsol": -3.35, "LDA": -3.46}, {"member": "CuGaP₂S₆", "r²SCAN+rVV10": -9.82, "PBEsol": -9.88, "LDA": -9.97}, {"member": "CuInP₂S₆", "r²SCAN+rVV10": -7.76, "PBEsol": -5.48, "LDA": -3.04}, {"member": "CuSbP₂S₆", "r²SCAN+rVV10": -1.71, "PBEsol": -4.85, "LDA": -6.93}, {"member": "CuYP₂S₆", "note": "Its own record lists a doubt.", "r²SCAN+rVV10": -13.44}], "agreement": {"margin": 0.1, "all methods": {"on_each_member's_sign": {"agree": 5, "disagree": 0}, "on_each_pair's_order": {"agree": 7, "disagree": 3}}, "PBEsol against r²SCAN+rVV10": {"on_each_member's_sign": {"agree": 5, "disagree": 0}, "on_each_pair's_order": {"agree": 9, "disagree": 1}, "mean_difference": -0.44, "mean_absolute_difference_as_percent_of_the_mean_size": 17.6, "mean_absolute_difference_in_changes_between_members_as_percent_of_their_mean_size": 31.2}, "LDA against r²SCAN+rVV10": {"on_each_member's_sign": {"agree": 5, "disagree": 0}, "on_each_pair's_order": {"agree": 7, "disagree": 3}, "mean_difference": -0.536, "mean_absolute_difference_as_percent_of_the_mean_size": 31.5, "mean_absolute_difference_in_changes_between_members_as_percent_of_their_mean_size": 55.7}}}]}